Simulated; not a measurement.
{"formula": "MnGeOSe", "space_group": "P4/nmm", "property": "phonon spectrum", "method": {"name": "harmonic phonons by finite displacements in r²SCAN+rVV10", "program": "Our DFT code for the forces and phonopy 4.13 for the interpolation, with our own scripts for the force constants and sums", "known_error": "In our tests of r²SCAN, 11 of 136 crystals with a measured structure had an imaginary mode, and in 7 crystals whose lowest mode was at 20i to 73i cm⁻¹, VASP's lay within 9 cm⁻¹ of it."}, "notes": ["The force constants are from frozen waves at 10 distinct wavevectors, on a superlattice that is at least 13 Å across.", "Its magnetic state has less symmetry than its space group, as has any distortion that comes with it, which can split modes, and where it makes two kinds of one named point, the softer is listed.", "The LO–TO splitting is from Born charges and ε∞ found by perturbation theory in our DFT code with PBEsol+U, on the crystal as relaxed in PBEsol+U, with a U of 3.9 eV on Mn, so the longitudinal modes and the highest frequency are less sure than the rest.", "The optical frequencies at Γ are without the shift of the longitudinal modes.", "The zone's boundary is listed only where a wave doubles the cell.", "The dispersion's lines are in the reciprocal axes of the conventional cell, and run from Γ up to the wave that doubles the primitive cell. A point with * is interpolated, which is least sure for the lowest branches, and can make a real mode imaginary. At ζ = 0 the longitudinal modes have their shift for that direction. The moments make some equivalent directions unlike. Each line is only one of those, and its indices don't say which.", "A negative frequency is an imaginary one.", "The remaining notes are on the crystal's structure and ground state.", "Without a U, the gap in r²SCAN+rVV10 of a compound with moments on an open d shell can be several times too narrow.", "r²SCAN+rVV10 can choose the wrong magnetic order, or give one to a crystal that really has none."], "caution": "Some of these results are doubtful; see the notes after them.", "structure": {"origin_choice": 2, "cell": {"a": 5.068, "c": 6.563}, "sites": [["Mn", "2c", 0.25, 0.25, 0.1238], ["Ge", "2c", 0.25, 0.25, 0.6788], ["O", "2c", 0.25, 0.25, 0.4208], ["Se", "2a", 0.75, 0.25, 0]], "relaxed_in": "r²SCAN+rVV10", "starting_structure": "a calculated one from the Open Quantum Materials Database"}, "values": {"has_imaginary_modes": true, "most_imaginary_frequency_cm-1": -114, "most_imaginary_at": "M", "highest_frequency_cm-1": 928, "optical_frequencies_at_gamma_cm-1": [-29, -24, 36, 37, 68, 69, 70, 71, 81, 87, 107, 120, 124, 155, 171, 191, 194, 273, 292, 827, 833], "highest_longitudinal_frequency_at_gamma_cm-1": 928, "frequencies_at_zone_boundary_cm-1": {"M": [-114, -113, 28, 29, 56, 57, 67, 69, 86, 86, 104, 106, 126, 128, 130, 131, 169, 170, 174, 175, 281, 282, 841, 842], "Z": [-74, -69, -33, -32, 32, 33, 55, 57, 72, 78, 81, 93, 98, 114, 116, 118, 163, 176, 193, 196, 265, 291, 853, 926], "X": [-69, -69, 41, 41, 46, 46, 68, 68, 79, 79, 85, 85, 128, 128, 141, 141, 162, 162, 177, 177, 281, 281, 835, 835], "A": [-42, -40, -29, -29, 32, 33, 59, 62, 81, 82, 103, 107, 126, 127, 138, 138, 170, 170, 181, 182, 273, 273, 836, 837], "R": [-30, -30, 20, 20, 58, 58, 68, 68, 93, 93, 96, 96, 98, 98, 145, 145, 158, 158, 181, 181, 275, 275, 848, 848]}, "dispersion_cm-1": {"(ζ, 0, 0)": {"ζ = 0": [-27, 0, 0, 0, 15, 37, 37, 68, 70, 71, 71, 81, 87, 107, 120, 123, 162, 191, 194, 215, 273, 292, 827, 833], "ζ = 1/8*": [-36, -13, -10, 19, 32, 36, 37, 69, 69, 74, 77, 87, 88, 101, 119, 127, 163, 189, 192, 211, 273, 291, 828, 833], "ζ = 1/4*": [-60, -31, 29, 34, 39, 43, 54, 65, 72, 77, 82, 91, 102, 111, 113, 132, 165, 180, 189, 201, 275, 289, 830, 834], "ζ = 3/8*": [-71, -54, 37, 38, 40, 54, 65, 66, 70, 76, 81, 100, 116, 117, 133, 135, 166, 170, 184, 184, 277, 285, 833, 835], "ζ = 5/12*": [-72, -60, 40, 40, 41, 51, 66, 69, 72, 77, 80, 95, 121, 125, 132, 142, 160, 171, 178, 182, 278, 284, 833, 835], "ζ = 1/2": [-69, -69, 41, 41, 46, 46, 68, 68, 79, 79, 85, 85, 128, 128, 141, 141, 162, 162, 177, 177, 281, 281, 835, 835]}, "(ζ, ζ, 0)": {"ζ = 0": [-24, -5, 0, 0, 0, 37, 37, 69, 70, 70, 71, 81, 87, 107, 120, 123, 171, 191, 194, 208, 273, 292, 827, 833], "ζ = 1/8*": [-56, -21, 25, 32, 36, 37, 45, 69, 73, 77, 82, 83, 90, 100, 121, 126, 166, 186, 192, 206, 274, 290, 828, 833], "ζ = 1/4": [-88, -64, 34, 36, 44, 45, 64, 67, 75, 85, 98, 101, 105, 117, 122, 124, 155, 174, 188, 200, 277, 286, 833, 836], "ζ = 3/8*": [-108, -100, 30, 31, 55, 58, 60, 67, 84, 94, 96, 110, 120, 125, 126, 141, 148, 168, 180, 189, 280, 283, 839, 839], "ζ = 1/2": [-114, -113, 28, 29, 56, 57, 67, 69, 86, 86, 104, 106, 126, 128, 130, 131, 169, 170, 174, 175, 281, 282, 841, 842]}, "(0, 0, ζ)": {"ζ = 0": [-29, -24, 0, 0, 0, 37, 37, 68, 69, 70, 71, 81, 87, 120, 123, 128, 155, 171, 191, 194, 277, 292, 833, 928], "ζ = 1/8*": [-38, -37, -9, -9, 28, 35, 35, 65, 66, 70, 74, 82, 89, 119, 122, 128, 156, 171, 191, 194, 275, 293, 836, 928], "ζ = 1/4*": [-57, -53, -19, -18, 32, 33, 54, 61, 62, 71, 78, 86, 91, 118, 118, 126, 160, 173, 192, 195, 271, 292, 843, 927], "ζ = 3/8*": [-69, -65, -29, -28, 32, 32, 57, 58, 71, 72, 81, 92, 93, 115, 117, 122, 162, 175, 193, 196, 266, 291, 850, 926], "ζ = 1/2": [-74, -69, -33, -32, 32, 33, 55, 57, 72, 78, 81, 93, 98, 114, 116, 118, 163, 176, 193, 196, 265, 291, 853, 926]}}, "density_of_states": {"bin_width_cm-1": 50, "percent_of_modes": [12, 27, 19, 16, 0, 8, 0, 0, 0, 0, 0, 0, 0, 0, 0, 0, 7, 1, 0], "percent_imaginary": 9.0}, "mean_frequency_cm-1": null, "zero_point_energy_meV_per_atom": null, "vibrational_entropy_J_per_K_mol_atoms": null, "isochoric_heat_capacity_J_per_K_mol_atoms": null}, "ground_state": {"method": "r²SCAN+rVV10", "program": "our DFT code", "energy_above_hull_meV_per_atom": 444, "magnetic_order": "antiferromagnetic"}, "notes_on_the_results": {"notes": ["There are imaginary modes at 10 of the 10 wavevectors that were calculated. The lowest calculated mode is 114i cm⁻¹ at M. It has 57% of its kinetic energy on O and 41% on Se. O moves furthest. So the crystal would distort at 0 K, unless zero-point motion prevents it. Heat can make such a structure stable, which harmonic phonons can't show.", "The sums over the modes don't count as values, since they need every mode to be real. With every imaginary mode, which is 9.0% of all, taken as a real one of the same size, the sums over the zone give a mean frequency of 174 cm⁻¹, a zero-point energy of 32.4 meV per atom, and at 298 K an entropy of 42.2 and a heat capacity of 22.7 J/(K·mol of atoms). The lowest gap in the spectrum runs from 220 to 265 cm⁻¹.", "The forces are those of its calculated antiferromagnetic order at 0 K.", "The remaining notes are on the crystal's structure and ground state.", "Another structure of this formula, one from OQMD in space group Pca2_1, lies 267 meV per atom below the crystal.", "In its magnetic order, a distortion strains the crystal by up to 0.2%, which is averaged out in the structure that is given."]}, "run_times": {"this_property": ["Our DFT code, r²SCAN+rVV10 single point, 51 runs (spin-polarised): from 25 s (16 atoms, 192 k-points) to 5.9 min (32 atoms, 96 k-points) on 16 vCPUs, summing to 2.1 h.", "Our DFT code, PBEsol+U single point, 3 runs (16 atoms, spin-polarised): from 12 s (36 k-points) to 27 s (128 k-points) on 4 vCPUs (AMD EPYC), summing to 64 s.", "Our DFT code, PBEsol+U relaxation (16 atoms, 54 k-points, spin-polarised, 6 steps): 13 s on 16 vCPUs (AMD EPYC).", "Our DFT code, PBEsol+U single point with band energies, 2 runs (16 atoms, 120 k-points, spin-polarised): 14 s (bands at 34 k-points) and 24 s (bands at 95 k-points) on 16 vCPUs (AMD EPYC).", "Our DFT code, PBEsol+U single point with band energies (16 atoms, 120 k-points, bands at 7 k-points, spin-polarised): 28 s on 4 vCPUs (AMD EPYC).", "Our DFT code, PBEsol+U DFPT permittivity and Born charges with their ground state (16 atoms, 72 k-points, 1,200-point k-mesh for the field's response in a reduced basis, spin-polarised): 12 min on 32 vCPUs (AMD EPYC).", "phonopy, phonon spectrum and thermal properties from given force constants (8 atoms): 3 s on 4 vCPUs (AMD EPYC).", "phonopy, phonon density of states from given force constants (8 atoms): 2 s on 4 vCPUs (AMD EPYC).", "phonopy, phonon dispersion from given force constants (8 atoms): 2 s on 4 vCPUs (AMD EPYC).", "Together these used 40 vCPU-hours."]}}